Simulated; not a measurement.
{"title": "Selective deposition: the packing of a layer of SiMe₃(NMe₂) [(dimethylamino)trimethylsilane] on bare Ru(0001)", "series": [{"series": "Selective deposition: a layer of SiMe₃(NMe₂) [(dimethylamino)trimethylsilane] on each surface", "what_changes": "the surface"}, {"series": "Selective deposition: a layer of each inhibitor on bare Ru(0001)", "what_changes": "the inhibitor"}], "layer": "a layer of SiC₅H₁₄N from SiMe₃(NMe₂), held by C–Ru and N–Ru bonds", "equation": "SiMe₃(NMe₂) → SiC₅H₁₄N* + ½ H₂", "notation": "A star marks what is bound to the surface.", "method": {"slab": "The slab was cut from the bulk crystal, with 4 atomic layers. The lowest 2 are held at the bulk's places. Its pattern was then repeated in a wider cell. For this record DFT relaxed all but the 50 held atoms of the slab's 100 (Ru₁₀₀), in a periodic cell of 13.49 by 13.49 Å at 120° (1.57 nm²) that is 25 Å high.", "dft": "Plane-wave PAW DFT, with a cutoff of 510 eV (around which the plane waves fade out), a 2×2 mesh of k-points shifted from Γ by 0.5 and 0.5 of a step, Gaussian smearing of 0.2 eV and a dipole correction. Each gas is one molecule in a box, at the same cutoff. Structures were converged on r²SCAN+rVV10's own forces, nearly always to 0.04 eV/Å, and to 0.1 unless a doubt says otherwise, by our optimiser, in which a learned potential only chooses the next point. Each energy is then a single point with a search for lower electronic states, magnetic ones included. The values in optB88-vdW, rev-vdW-DF2 and RPBE are such single points on r²SCAN+rVV10's structures, and not those methods' own minima or saddles. RPBE has no dispersion term, so can put a state that dispersion binds, as it does a large adsorbed molecule, far too high.", "form": "Its form is the product of a first reaction on the clean face: scission of one of its C–H bonds. Our rule on r²SCAN+rVV10's rates picked it as the likeliest to last, of the forms that were calculated. The hydrogen that it leaves on the face is taken to go as H₂, with no barrier calculated. The fragment may well go on to lose more, which this layer leaves out.", "search": "Molecules were added one at a time, from 405 starts in all, which the potential PET-MAD (PET-MAD-S 1.6, learned from r²SCAN without spin), with D3(BJ) added, relaxed and ranked. The molecules could change their sites, and evenly spaced starts were tried too. The best were also annealed from 450 K with a second learned potential. At each listed coverage DFT took a few steps from the best few of each search, and relaxed the lowest. A lower packing may exist."}, "known_errors": ["This method's transition states missed our check against measurements: r²SCAN+rVV10 put 18 of 19, mostly of small molecules on silicon and metals, lower against the gas than experiments do, and was off by 0.38 eV on average (76% of their mean size, or 3.7 decades in a rate at 250 °C), and rev-vdW-DF2 by 0.30 eV (59%). A second check judged r²SCAN+rVV10's mean errors by pass marks that we fixed beforehand. Its measurements are mostly of small molecules, and its desorptions mostly of weakly bound ones, near 200 K. The 55 free-energy barriers to desorption from metals were 22% off, mostly too high, which passes, but is no better than guessing one value for all (rev-vdW-DF2 was 30% off, mostly too low, and misses). Without Au and Ag r²SCAN+rVV10's error is 32%, which would miss. The 31 on bare oxides and graphite were 18% off, which passes (rev-vdW-DF2 was 29% off, and misses). The 20 prefactors of desorption were 1.5 decades off, mostly too high, which only just passes, but is no better than guessing one value for all. The 16 free-energy barriers to a first reaction on metals were 26% off, mostly too low, which misses (rev-vdW-DF2 was 26% off, mostly too low, and misses). The 14 free-energy barriers to a layer's decomposition on metals were 51% off, mostly too high, which misses, and is no better than guessing one value for all (rev-vdW-DF2 was 50% off, and misses). The worst was four times too high, in a perfect layer that left its fragments no free site, and 3 more layers gave no value. The 10 chances that a precursor reacts at a collision were 4.2 decades off, too high in 8, which misses, and is no better than guessing one value for all (rev-vdW-DF2 was 4.0 decades off, too high in 8, and misses). About half of those references are our estimates from the dose that saturates a face, whereas the calculation is for its best site. The 12 chances that H₂ or CH₄ reacts at a collision with a metal were 1.6 decades off, too high in 12, which passes (rev-vdW-DF2 was 1.0 decades off, too high in 10, and passes). The 43 full layers' densities were 27% off, which misses. On metals the outcome was right for 42 of 43 molecules that react on heating, and 18 of 27 that leave whole, which misses. Another 5 of its slowest cases hadn't ended. No rate was checked for a precursor of Mo, Ru or Hf, on a native oxide, or for any precursor on a layer.", "Of 30 random early layers that were searched again, twice as hard and from another seed, 28 (nine on conductors) were compared in r²SCAN+rVV10, as the other two had since been given another form. The full layer's count changed in 10 (36%), by one molecule in seven and by two in three, so its density is rough. At the same coverage the mean energy of adding moved by 0.05 eV on average (4% of its mean size), either way. The first molecule's moved by over 0.1 eV in five, and by 0.69 eV (32%) at most.", "Every molecule takes one form, that of the first on the clean face, and counts only if it lies about as close to the face as that. Later reactions, such as further bonds to the face or cross-links, are left out, as are the barriers to adding each molecule. The cell holds a whole number of molecules, so the density comes in steps of 0.63 per nm². A real layer has disorder and gaps that so small a cell can't show.", "Energies are electronic ones, extrapolated to no smearing, with no zero-point, thermal or entropy terms and no spin–orbit coupling. They hold for this slab and coverage, and the slab's size wasn't varied for this case.", "These are calculated steps on ideal slabs, and no forecast of whether or where a film grows, even where the methods agree. A rule that we built on such steps called 22 of 50 published cases of selective deposition rightly (44%), where always saying “no selectivity” gets 25."], "coverages": {"about": "An energy of adding is the equation's, for each molecule that was added since the row before, and is negative where that is favourable. Heights are those of each molecule's top atom above the clean face's four highest heavy atoms. The hidden share and the widest opening (a circle's diameter) are of the molecules' van der Waals spheres, seen from straight above. The spacing is the mean distance to the nearest molecule's foot. Charges are Bader's, for each molecule's largest fragment. All but the energies are r²SCAN+rVV10's.", "in_order": [{"molecules": 0, "per_nm2": 0.0, "dipole_e_Å": 0.04, "work_function_eV": 5.14}, {"molecules": 1, "per_nm2": 0.6, "energy_of_adding_eV": {"r²SCAN+rVV10": -1.65, "rev-vdW-DF2": -1.35, "optB88-vdW": -1.29, "RPBE": 0.58}, "bonds_to_the_face": {"C–Ru": {"for_each_molecule": 3.0, "mean_Å": 2.31}, "N–Ru": {"for_each_molecule": 1.0, "mean_Å": 2.3}}, "heights_Å": [5.4], "spacing_Å": 13.5, "hidden_share": 0.27, "widest_opening_Å": 7.8, "charge_e": -0.27, "dipole_e_Å": 0.92, "work_function_eV": 4.13}, {"molecules": 2, "per_nm2": 1.3, "bonds_to_the_face": {"C–Ru": {"for_each_molecule": 3.0, "mean_Å": 2.32}, "N–Ru": {"for_each_molecule": 1.0, "mean_Å": 2.32}}, "heights_Å": [5.4, 5.4], "spacing_Å": 7.2, "hidden_share": 0.54, "widest_opening_Å": 7.6, "charge_e": -0.34, "dipole_e_Å": 1.47, "work_function_eV": 3.49}, {"molecules": 3, "per_nm2": 1.9, "is": "the full layer", "bonds_to_the_face": {"C–Ru": {"for_each_molecule": 3.0, "mean_Å": 2.33}, "N–Ru": {"for_each_molecule": 1.0, "mean_Å": 2.34}}, "heights_Å": [5.4, 5.4, 5.4], "spacing_Å": 7.1, "hidden_share": 0.8, "widest_opening_Å": 1.8, "charge_e": -0.38, "dipole_e_Å": 1.83, "work_function_eV": 3.06}, {"molecules": 4, "per_nm2": 2.5, "is": "one more than the full layer", "bonds_to_the_face": {"C–Ru": {"for_each_molecule": 2.5, "mean_Å": 2.27}, "N–Ru": {"for_each_molecule": 0.8, "mean_Å": 2.4}}, "heights_Å": [5.3, 5.4, 5.4, 6.7], "spacing_Å": 5.6, "hidden_share": 0.96, "widest_opening_Å": 1.2, "charge_e": -0.39, "dipole_e_Å": 1.88, "work_function_eV": 3.0}]}, "full_layer": {"criterion": "By our own criterion the layer is full once further molecules would each gain over 1.1 eV less than the first, on average. That is, roughly and within bounds of our own, how much more weakly a molecule could bind and still be taken up and stay at 200 °C.", "molecules": 3, "per_nm2": 1.9, "count_by_each_method_among_the_listed_coverages": {"r²SCAN+rVV10": 3, "rev-vdW-DF2": 3, "optB88-vdW": 3, "RPBE": 3}}, "values": [{"quantity": "the energy of adding the first molecule", "eV": {"r²SCAN+rVV10": -1.65, "rev-vdW-DF2": -1.35, "optB88-vdW": -1.29, "RPBE": 0.58}, "agreement": "The slab's 3 methods with dispersion agree on the sign, and span 0.36 eV, or 22% of r²SCAN+rVV10's value. RPBE, without dispersion, has the opposite sign to r²SCAN+rVV10."}, {"quantity": "the mean energy of adding a molecule, up to the full layer", "eV": {"r²SCAN+rVV10": -1.43, "rev-vdW-DF2": -1.14, "optB88-vdW": -1.13, "RPBE": 0.87}, "agreement": "The slab's 3 methods with dispersion agree on the sign, and span 0.30 eV, or 21% of r²SCAN+rVV10's value. RPBE, without dispersion, has the opposite sign to r²SCAN+rVV10."}], "notes": ["On a 3×3 mesh of k-points, r²SCAN+rVV10 moves the first molecule's energy by +0.02 eV (2%).", "On a 3×3 mesh of k-points, r²SCAN+rVV10 moves the full layer's mean energy by +0.02 eV (1%)."], "structure": {"about": "The full layer as r²SCAN+rVV10 relaxed it, in Å, without the hydrogens on carbon. The vacuum lies along +z.", "cell_in_the_plane": [[13.49, 0.0], [-6.74, 11.68]], "molecules": ["Si -0.35 10.38 15.30; C -1.15 11.51 14.04; C -1.19 8.76 15.71; C -0.31 11.31 16.93; C 2.26 11.19 15.23; N 1.36 10.11 14.75; C 1.89 8.85 15.30", "Si -5.66 6.80 15.30; C -4.28 6.92 14.04; C -6.63 8.33 15.71; C -4.87 6.28 16.93; C -6.27 4.13 15.23; N -6.75 5.45 14.75; C -8.11 5.63 15.30", "Si 0.63 1.50 15.30; C 0.05 0.25 14.04; C 2.45 1.58 15.71; C -0.20 1.08 16.93; C -1.38 3.36 15.23; N 0.00 3.12 14.75; C 0.83 4.21 15.30"], "atoms_of_the_face_that_they_are_bonded_to": "Ru 12.13 0.75 12.30; Ru 6.72 0.80 12.30; Ru 4.04 0.77 12.30; Ru 1.31 0.76 12.34; Ru 0.00 3.15 12.41; Ru 9.47 5.46 12.30; Ru 6.71 5.44 12.41; Ru 8.14 7.76 12.34; Ru -2.69 7.80 12.30; Ru 6.76 10.11 12.30; Ru 1.38 10.09 12.41; Ru -1.35 10.17 12.34"}, "run_times": ["search for a layer's packing with the learned potential PET-MAD and D3(BJ), 5 runs (121 to 205 atoms): 127 to 682 s each on 32 vCPUs (AMD EPYC, Intel Xeon).", "r²SCAN+rVV10 relaxation, with the learned potential PET-MAD choosing the steps, 3 runs (100 to 142 atoms): 84 to 199 s each on 16 vCPUs (AMD EPYC).", "r²SCAN+rVV10 single point, with a search for lower electronic states, 7 runs (100 to 184 atoms): 1,199 to 1,952 s each on 16 vCPUs (AMD EPYC).", "anneals by molecular dynamics, and relaxations with a learned potential, and not DFT, 4 runs (121 to 184 atoms): 47 to 123 s each on one shared H100.", "r²SCAN+rVV10 start of a relaxation, with the learned potential PET-MAD choosing the steps, 20 runs (121 to 184 atoms): 130 to 733 s each on 16 vCPUs (AMD EPYC, Intel Xeon).", "r²SCAN+rVV10 relaxation of a molecule in the DFT code, with the learned potential PET-MAD choosing the steps, 2 runs (2 to 22 atoms): 13 to 45 s each on 8 vCPUs (AMD EPYC).", "r²SCAN+rVV10 single point of a molecule in the DFT code, with a search for lower electronic states, 2 runs (2 to 22 atoms): 14 to 36 s each on 8 vCPUs (AMD EPYC).", "search for a layer's weakest molecule with the learned potential PET-MAD and D3(BJ) (163 atoms): 42 s on 16 vCPUs (AMD EPYC).", "rev-vdW-DF2 single point, with a search for lower electronic states, 5 runs (100 to 184 atoms): 384 to 887 s each on 16 vCPUs (AMD EPYC).", "optB88-vdW single point, with a search for lower electronic states, 5 runs (100 to 184 atoms): 578 to 902 s each on 16 vCPUs (AMD EPYC).", "RPBE single point, with a search for lower electronic states, 5 runs (100 to 184 atoms): 387 to 872 s each on 16 vCPUs (AMD EPYC).", "rev-vdW-DF2 single point of a molecule in the DFT code, with a search for lower electronic states, 2 runs (2 to 22 atoms): 14 to 46 s each on 8 vCPUs (AMD EPYC).", "optB88-vdW single point of a molecule in the DFT code, with a search for lower electronic states, 2 runs (2 to 22 atoms): 14 to 47 s each on 8 vCPUs (AMD EPYC).", "RPBE single point of a molecule in the DFT code, with a search for lower electronic states, 2 runs (2 to 22 atoms): 7 to 24 s each on 8 vCPUs (AMD EPYC).", "r²SCAN+rVV10 single point, with a search for lower electronic states, 3 runs (100 to 163 atoms): 806 to 2,196 s each on 32 vCPUs (AMD EPYC, Intel Xeon)."]}